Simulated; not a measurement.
{"formula": "AgGaTe2", "space_group": "I-42d", "property": "sound speeds, the Debye temperature, and rough estimates of the thermal conductivity", "method": {"name": "Christoffel's equation for sound, starting from the crystal as relaxed in r²SCAN+rVV10", "program": "dft", "run_in": "r²SCAN+rVV10", "by_quantity": ["Debye temperature, longitudinal speed of sound, transverse speed of sound: r²SCAN+rVV10, from the elastic constants"], "in_general": "The elastic constants, from strained cells in the ground state's own method, give the speeds and the Debye temperature. Cahill's model gives the conductivity of a glass, and Slack's formula a rough one for the crystal, with no scattering calculated and the anharmonicity guessed from Poisson's ratio. In our test on 51 measured crystals, with r²SCAN's elastic constants, Slack's was typically off by a factor of 2.6, either way. The ground state's own program gives the stresses. Our own scripts fit the elastic constants to them, and apply the published formulas."}, "structure": {"cell": {"a": 6.327, "c": 12.05}, "sites": [["Ag", "4a", 0, 0, 0], ["Ga", "4b", 0, 0, 0.5], ["Te", "8d", 0.2684, 0.25, 0.125]], "relaxed_in": "r²SCAN+rVV10", "starting_structure": "a measured one from the Crystallography Open Database"}, "values": {"longitudinal_sound_speed_of_a_polycrystal_in_km/s": 3.49, "shear_sound_speed_of_a_polycrystal_in_km/s": 1.71, "Debye_mean_of_the_sound_speeds_in_km/s": 1.91, "highest_sound_speed_in_any_direction_in_km/s": 3.7, "lowest_sound_speed_in_any_direction_in_km/s": 1.32, "acoustic_impedance_of_a_polycrystal_in_MRayl": 20.8, "Debye_temperature_from_the_elastic_constants_in_K": 182, "least_lattice_thermal_conductivity_at_300_K_by_Cahill's_model_in_W/(m_K)": 0.39, "lattice_thermal_conductivity_at_300_K_by_Slack's_formula_in_W/(m_K)": 1.2}, "notes_on_the_results": {"notes": ["Sound, from the elastic constants by the DFT code's r²SCAN+rVV10: in a polycrystal 3.49 km/s lengthwise and 1.71 in shear, from a bulk modulus of 49.4 GPa, a shear modulus of 17.5 GPa and a density of 5.96 g/cm³. Its acoustic impedance is 20.8 MRayl.", "The three waves' speeds in km/s are 3.32, 2.03 and 2.00 along a; 3.20, 2.00 and 2.00 along c. Over all directions they range from 1.32 to 3.70.", "Debye temperature: 182 K, from a mean speed of 1.91 km/s, which is over the single crystal's directions and weights the slowest waves most.", "Cahill's model gives 0.39 W/(m K) at 300 K for the conductivity that its lattice would have as a glass, which is roughly the least that it could have.", "Slack's formula gives 1.2 W/(m K) at 300 K, for 8 atoms in the primitive cell and a Grüneisen parameter of 2.06, which is only guessed from Poisson's ratio, 0.34. No scattering of phonons was calculated."]}, "run_times": {"this_calculation": ["r²SCAN+rVV10 relaxation in a fixed cell for the elastic constants, 5 runs (8 atoms, 245 k-points): from 19 s (1 step) to 2.3 min (6 steps) on 16 vCPUs, summing to 5.6 min."]}}